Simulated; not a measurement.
{"series": "adsorption of a growth species, as the crystal changes (reaction: AlCH₃(g) → AlCH₃*; face: (000-1)-2×2 with metal adatoms; cover: none)", "what_changes": "the crystal", "about": "These values are gathered from the members' own records, and the series may have further members that aren't given here. A pair of members is compared in the methods that have both. The methods disagree on it if two put it in opposite orders, each by more than any stated margin, and it's otherwise too close to tell if one is within that margin. Signs are counted likewise. A percentage is null where the mean size is within the margin. Agreement between methods doesn't show that they're right.", "quantities": [{"quantity": "the adsorption energy, in eV", "methods_and_checks": ["Plane-wave PAW DFT on slabs in the DFT code, with no zero-point terms. A learned potential proposed the structures, r²SCAN+rVV10 converged them, and any other method is a single point on those. This sort of step hasn't been checked against measurements. Where 17 of our saddles' energies from the gas were set against experiments, mostly for small molecules on silicon and metals, r²SCAN+rVV10 was off by 0.38 eV on average (70% of their mean size), and too low in 16. On the same structures the error was 0.30 eV (55%) in rev-vdW-DF2, 0.28 eV (51%) in RPBE. RPBE has no dispersion term, so can put a state that dispersion binds, as it does a large adsorbed molecule, far too high. The methods' agreement is therefore also counted without it."], "members": [{"member": "AlN", "r²SCAN+rVV10": -4.32, "HSE06-D3(BJ)": -4.39, "rev-vdW-DF2": -3.72, "RPBE": -3.35}, {"member": "GaN", "note": "Its own record lists a doubt. It opens a bond of the surface's as it binds.", "r²SCAN+rVV10": -5.32, "HSE06-D3(BJ)": -5.5, "rev-vdW-DF2": -5.01, "RPBE": -4.52}, {"member": "InN", "note": "Its own record lists a doubt. It opens a bond of the surface's as it binds.", "r²SCAN+rVV10": -5.99, "HSE06-D3(BJ)": -6.18, "rev-vdW-DF2": -5.53, "RPBE": -5.07}], "agreement": {"margin": 0.03, "all methods but RPBE": {"on_each_member's_sign": {"agree": 3, "disagree": 0}, "on_each_pair's_order": {"agree": 3, "disagree": 0}}, "all methods": {"on_each_member's_sign": {"agree": 3, "disagree": 0}, "on_each_pair's_order": {"agree": 3, "disagree": 0}}, "HSE06-D3(BJ) against r²SCAN+rVV10": {"on_each_member's_sign": {"agree": 3, "disagree": 0}, "on_each_pair's_order": {"agree": 3, "disagree": 0}, "mean_difference": -0.147, "mean_absolute_difference_as_percent_of_the_mean_size": 2.8, "mean_absolute_difference_in_changes_between_members_as_percent_of_their_mean_size": 7.2}, "rev-vdW-DF2 against r²SCAN+rVV10": {"on_each_member's_sign": {"agree": 3, "disagree": 0}, "on_each_pair's_order": {"agree": 3, "disagree": 0}, "mean_difference": 0.457, "mean_absolute_difference_as_percent_of_the_mean_size": 8.8, "mean_absolute_difference_in_changes_between_members_as_percent_of_their_mean_size": 17.4}, "RPBE against r²SCAN+rVV10": {"on_each_member's_sign": {"agree": 3, "disagree": 0}, "on_each_pair's_order": {"agree": 3, "disagree": 0}, "mean_difference": 0.897, "mean_absolute_difference_as_percent_of_the_mean_size": 17.2, "mean_absolute_difference_in_changes_between_members_as_percent_of_their_mean_size": 10.2}}}]}